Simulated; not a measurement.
{"formula": "C14H4Cl2N2O6", "space_group": "P2_1/c", "property": "electric field gradients and quadrupole couplings", "method": {"name": "r²SCAN+rVV10", "program": "dft", "known_error": "In our tests on 74 crystals, 83 quadrupole couplings of various elements lay typically 10% from the measured ones, and within 25% four times in five, though small ones can be far off."}, "notes": ["The gradients are for atoms at rest. Vzz is the tensor's principal value of largest size. A coupling is the size of eQVzz/h, for the isotope's tabulated quadrupole moment Q (Stone, IAEA, INDC(NDS)-0833, 2021). A site's number counts its element's sites in the structure's order.", "Our tests had no ²H, and no ¹⁴N in a molecule. Where water or a CH₃, NH₃ or NH₄ group turns, a measured coupling is an average, and can be far smaller.", "The remaining notes are on the crystal's structure and ground state.", "In a crystal of molecules, the gap in r²SCAN+rVV10 was typically 35 to 45% narrower than by G₀W₀ in our tests."], "structure": {"cell": {"a": 5.858, "b": 11.328, "c": 9.735, "beta": 95.28}, "sites": [["C", "4e", 0.0118, 0.1303, 0.4933], ["C", "4e", 0.0237, 0.2464, 0.9804], ["C", "4e", 0.1357, 0.5709, 0.9126], ["C", "4e", 0.1511, 0.0601, 0.4156], ["C", "4e", 0.1764, 0.1939, 0.8973], ["C", "4e", 0.3019, 0.1158, 0.3347], ["C", "4e", 0.3189, 0.2373, 0.3249], ["H", "4e", 0.1829, 0.0988, 0.8902], ["H", "4e", 0.4407, 0.2225, 0.7615], ["O", "4e", 0.2376, 0.6249, 0.8286], ["O", "4e", 0.3636, 0.5123, 0.184], ["O", "4e", 0.4114, 0.043, 0.1302], ["N", "4e", 0.4585, 0.0487, 0.2542], ["Cl", "4e", 0.1523, 0.6515, 0.4413]], "relaxed_in": "r²SCAN+rVV10", "starting_structure": "a measured one from the Crystallography Open Database"}, "values": {"sites": {"C1": {"Vzz_1e21_V_per_m2": 1.8, "asymmetry": 0.12}, "C2": {"Vzz_1e21_V_per_m2": -3.28, "asymmetry": 0.22}, "C3": {"Vzz_1e21_V_per_m2": 4.13, "asymmetry": 0.07}, "C4": {"Vzz_1e21_V_per_m2": 2.05, "asymmetry": 0.25}, "C5": {"Vzz_1e21_V_per_m2": 3.29, "asymmetry": 0.28}, "C6": {"Vzz_1e21_V_per_m2": -2.84, "asymmetry": 0.63}, "C7": {"Vzz_1e21_V_per_m2": 3.16, "asymmetry": 0.3}, "H1": {"Vzz_1e21_V_per_m2": 2.84, "asymmetry": 0.06, "isotope": "2H", "quadrupole_coupling_size_MHz": 0.196, "highest_NQR_line_MHz": 0.15}, "H2": {"Vzz_1e21_V_per_m2": 2.73, "asymmetry": 0.07, "isotope": "2H", "quadrupole_coupling_size_MHz": 0.188, "highest_NQR_line_MHz": 0.145}, "O1": {"Vzz_1e21_V_per_m2": -18.2, "asymmetry": 0.28, "isotope": "17O", "quadrupole_coupling_size_MHz": 11.3, "highest_NQR_line_MHz": 3.33}, "O2": {"Vzz_1e21_V_per_m2": -21.1, "asymmetry": 0.71, "isotope": "17O", "quadrupole_coupling_size_MHz": 13.0, "highest_NQR_line_MHz": 3.62}, "O3": {"Vzz_1e21_V_per_m2": -22.3, "asymmetry": 0.54, "isotope": "17O", "quadrupole_coupling_size_MHz": 13.8, "highest_NQR_line_MHz": 3.93}, "N": {"Vzz_1e21_V_per_m2": -2.24, "asymmetry": 0.12, "isotope": "14N", "quadrupole_coupling_size_MHz": 1.11, "highest_NQR_line_MHz": 0.863}, "Cl": {"Vzz_1e21_V_per_m2": 37.0, "asymmetry": 0.28, "Vzz_axis": "towards a neighbouring C", "isotope": "35Cl", "quadrupole_coupling_size_MHz": 73.0, "highest_NQR_line_MHz": 37.0}}}, "ground_state": {"method": "r²SCAN+rVV10", "program": "dft", "energy_above_hull_meV_per_atom": 497, "magnetic_order": "none"}, "notes_on_the_results": {"notes": ["By Löwdin's projections, Cl's p orbital along the axis of Vzz holds 1.24 electrons, and the two across it 1.92 each on average. These counts move charge from anions to cations, so they compare only between sites with like neighbours, and to about 0.03 electron. In our tests such counts followed large changes of a gradient, but not always those of about 10%.", "The remaining notes are on the crystal's structure and ground state.", "The crystal's relaxation began in space group P2_1 with 56 atoms in the primitive cell, and ended within 0.03 Å of the higher symmetry of space group P2_1/c."]}, "run_times": {"this_property": ["r²SCAN+rVV10 single point with electric field gradients (56 atoms, 60 k-points): 46 s on 16 vCPUs (Intel Xeon).", "r²SCAN+rVV10 single point (56 atoms, 60 k-points): 62 s on 16 vCPUs (Intel Xeon).", "Together these used 29 vCPU-minutes."]}}